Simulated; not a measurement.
{"formula": "Tl2TeAt4", "space_group": "I4/mmm", "property": "refractive index and optical absorption", "method": {"name": "r²SCAN+rVV10 by independent particles, moved to HSE06's gap, without excitons, local fields, phonons or spin–orbit coupling", "program": "dft", "known_error": "In our test on PbTe, whose gap spin–orbit coupling nearly closes, this method falsely made it a solar cell of 28% efficiency."}, "notes": ["If p, d or f levels of Tl, Te and At form a band edge, spin–orbit coupling mixes them, which can brighten a weak or forbidden transition, though not one that parity forbids.", "The onsets share the error of HSE06's gap. In our tests on ten halides of Tl or Pb, HSE06 without spin–orbit coupling missed the measured gap by 0.3 eV on average, either way.", "In our tests on five halides of Tl or Pb, HSE06's gap with the coupling was 0.4 to 1.0 eV narrower than the measured one.", "Coordinates of k are in the reciprocal axes of the conventional cell.", "The remaining notes are on the crystal's structure and ground state.", "Nearly all the compounds of At from which the hull is built are copies of like elements' compounds, so a missing competing phase is likelier than usual.", "Spin–orbit coupling, left out unless a result names it, is strong in At. In our r²SCAN tests it raised four astatides' formation energies by 0.2 eV per At atom, lowered KAtF₄'s by as much, and narrowed the astatides' gaps by up to 0.9 eV.", "Without spin–orbit coupling, a narrow gap in r²SCAN+rVV10 of a compound of Sb, Te, Hg or Tl can be too wide as well as too narrow.", "With spin–orbit coupling a gap in r²SCAN+rVV10 is usually too narrow, so it needn't be nearer the real one than the gap without."], "caution": "Some of these results are doubtful; see the notes after them.", "structure": {"cell": {"a": 8.343, "c": 8.717}, "sites": [["Tl", "4d", 0, 0.5, 0.25], ["Te", "2a", 0, 0, 0], ["At", "8h", 0.2602, 0.2602, 0]], "relaxed_in": "r²SCAN+rVV10", "starting_structure": "a guess, made by putting other elements into another crystal's structure, with its cell estimated from like compounds, by learned potentials and a fit to DFT's volumes"}, "values": {"refractive_index_at_long_wavelengths": 2.87, "electronic_permittivity": 8.22, "refractive_index_at_589_nm": 3.54, "refractive_index_at_589_nm_by_polarisation": {"across c": 3.96, "along c": 2.49}, "birefringence_at_long_wavelengths": 0.789, "birefringence_at_589_nm": 1.477, "abbe_number": null, "onset_of_direct_absorption_at_1_per_μm_eV": 1.88, "onset_above_band_gap_eV": 0.48, "onset_of_direct_absorption_at_10_per_μm_eV": 2.39, "direct_absorption_at_589_nm_per_μm": 1.2, "efficiency_of_an_ideal_solar_cell_0.5_μm_thick_by_direct_absorption_percent": 17.0}, "ground_state": {"method": "r²SCAN+rVV10", "program": "dft", "energy_above_hull_meV_per_atom": 49, "magnetic_order": "none"}, "notes_on_the_results": {"notes": ["Spin–orbit coupling takes much of HSE06's least direct gap, so this spectrum, which lacks it, may be far from the real one.", "Every transition is moved up by 0.51 eV, which makes the least direct gap 1.70 eV, as in HSE06. The band gap in HSE06 is 1.40 eV, and without phonons nothing is absorbed between the two.", "The transition across r²SCAN+rVV10's least direct gap, at a point near k = (0.58, 0, 0), is weak: its Kane energy 2|p|²/m is 0.02 eV, as a mean over polarisations (0.00 across c and 0.06 along c). The first transition at that point whose mean Kane energy is 1 eV or more lies 0.76 eV higher.", "The polarisations' onsets lie close together: their spread, from where one reaches 1 per μm to where all do, is 0.04 eV.", "Up to 9 eV, the mean ε₂, smoothed by 0.1 eV, has peaks of 14 at 3.2 eV, 11 at 4.9 eV and 4.8 at 6.3 eV.", "Light of 589 nm lies above the direct gap, so the index there is the real part of a complex one, which we haven't tested and which can change fast with the wavelength. The mean index rises by 0.7046 from 656 to 486 nm, for an Abbe number of 3.6, which doesn't count, since the crystal absorbs at or near those wavelengths.", "Sunlight (AM1.5G) offers 32.7 mA/cm² above the band gap of 1.40 eV, of which a film 500 nm thick on a mirror, with no reflection at its front, absorbs 16.9 by direct transitions. With only the radiative loss of a perfect absorber with that gap, a film's efficiency would be 17.0%. With so indirect a gap a real film also absorbs with a phonon's help, as silicon does, and could be far more efficient.", "Spin–orbit coupling, which is left out, narrows the least direct gap by 0.72 eV, and may move the onsets by as much. The absorption at 589 nm could then be much stronger. A solar cell's efficiency could be far from this one."]}, "run_times": {"this_property": ["HSE06 single point with band energies (7 atoms, 75 k-points, bands at 6 k-points): 22 s on 16 vCPUs (AMD EPYC).", "r²SCAN+rVV10 single point with independent-particle optics, 2 runs (7 atoms, 4×4×4 k-mesh): 28 s (1 k-point for the optics, 14 empty bands) and 2.8 min (51 empty bands, k·p interpolation between the k-points) on 4 vCPUs (Intel Xeon).", "Together these used 19 vCPU-minutes."]}}